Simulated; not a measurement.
{"material": "amorphous Ge₀.₉Zr₀.₁O₂ on monolayer WSe₂", "family": "amorphous insulators on monolayer channels", "design": {"channel": "WSe2", "host": "Ge", "guest": "Zr", "share": 0.1, "nitrogen": 0}, "what": "one periodic stack of amorphous Ge₀.₉Zr₀.₁O₂ and monolayer WSe₂, with two interfaces", "formula": "W12Zr4Ge40H8O92Se24", "method": "A stack is periodic, with one perfect trigonal prismatic sheet of 12 formula units between the two faces of a film of the insulator. The film was melted and quenched alone by the learned potential PET-MAD, with every mass set to 25 u, and four hydrogens on each face, which extra anions balance (two H₂O in an oxide). Restraints kept it within 21 Å, the anions apart, and each hydrogen on an anion near its face. That potential, with D3's dispersion, laid the sheet on the film and set the stack's height. Then r²SCAN+rVV10 relaxed its atoms for up to about eight steps at Γ, and r²SCAN at one other k-point lined up the sheet and the film's middle by the potentials at their atoms. The insulator's edges are medians over 6 cells of the glass alone, which PET-MAD quenched and r²SCAN relaxed. They are from PBE0 with 1/ε∞ of exact exchange, in one snapshot of PET-MAD's zero-point and 300 K vibrations. The sheet is cut from the 2H crystal, as r²SCAN+rVV10 relaxes that. Its edges are the free sheet's in HSE06, each moved as spin–orbit coupling moves r²SCAN's. The code is our DFT code, but for the crystal, the spin–orbit shifts and the glass's ε∞, which are VASP's.", "check_against_measurements": {"summary": "This method failed its check, against 20 barriers for holes by photoemission on MoS₂ and WS₂ of one or more layers. A change of insulator was 1.31 eV off (root mean square), where 0.5 was allowed and predicting no change gives 1.28. The values were 1.0 eV off, and the worst, one each of TiO₂ and ZnO, 2.5 eV. Three changes of channel on silica were 0.95 eV off, against 0.57. Six conduction edges by internal photoemission were from 0.4 eV too low to 1.4 eV too high. These figures are from before hydrogen was tethered to the anions in the melt. The channel's gap, which the barrier for electrons subtracts, is unchecked, as are the density, the permittivity and the bonds.", "properties": {}}, "caveats": ["The barriers rest on the dipoles of the film's faces, which the potential and the assumed amount of hydrogen set, and the standard errors leave that out. The potential feels no long-range field, and nothing keeps a film unpolarised. So a stack's barriers are for the film's middle, between faces whose own can differ by 2 eV. An insulator that is grown on a sheet may meet it quite differently, and its screening of the sheet's gap isn't included.", "A stack has a gap if r²SCAN gives it over 0.3 eV at its one k-point. The others are averaged in, and the mean is unsound if they are the majority.", "By our own rule, a cell is partly crystallised if its cations' strongest Bragg peak is over half a perfect crystal's. Glassy ones have 0.15 to 0.4 of it, and some lie between.", "The hybrid's gaps of these glasses can miss those of real films by about 2 eV either way. Silica's is 9.9 eV against a measured 8.9 (Afanas'ev and Stesmans, 2000).", "The quick quench leaves defects in some films, such as molecules of water, or silicon with under four anions."], "this_stack": {"electron_barrier_ev": -0.322, "hole_barrier_ev": 5.086, "r2scan_gap_at_one_k_point_ev": 1.161}, "mean_of_all_stacks": {"electron_barrier_ev": 0.016, "hole_barrier_ev": 4.746, "percent_with_a_gap": 100.0}, "partly_crystallised": false, "strongest_bragg_peak_of_the_cations": 0.219, "closest_pair_across_without_hydrogen": {"atoms": "Se–O", "angstrom": 3.0}, "hydrogens_on_no_anion": 0, "quench_ps": 15.3, "structure_from_learned_potential": {"lattice_angstrom": [[11.424, 0.0, 0.0], [-5.712, 9.894, 0.0], [0.0, 0.0, 27.005]], "sites_fractional": [["W", 0.1709, 0.6937, 0.069], ["Se", 0.8385, 0.3605, 0.0073], ["Se", 0.8373, 0.3607, 0.1308], ["W", 0.3393, 0.0275, 0.0684], ["Se", 0.0042, 0.6932, 0.0072], ["Se", 0.0041, 0.6946, 0.1301], ["W", 0.171, 0.1943, 0.069], ["Se", 0.8359, 0.8603, 0.0077], ["Se", 0.8381, 0.8603, 0.1309], ["W", 0.3374, 0.5272, 0.0693], ["Se", 0.0033, 0.1931, 0.0079], ["Se", 0.0045, 0.1936, 0.1309], ["W", 0.505, 0.8608, 0.0688], ["Se", 0.1707, 0.5272, 0.0081], ["Se", 0.1706, 0.5275, 0.131], ["W", 0.5046, 0.3609, 0.0686], ["Se", 0.172, 0.028, 0.0077], ["Se", 0.1709, 0.0262, 0.129], ["W", 0.6707, 0.6939, 0.0693], ["Se", 0.3372, 0.3609, 0.0073], ["Se", 0.3377, 0.36, 0.1306], ["W", 0.8365, 0.0265, 0.0695], ["Se", 0.5042, 0.6934, 0.0075], ["Se", 0.504, 0.6942, 0.1308], ["W", 0.671, 0.1942, 0.0689], ["Se", 0.3379, 0.8597, 0.007], ["Se", 0.3386, 0.8608, 0.1298], ["W", 0.8373, 0.5269, 0.0689], ["Se", 0.5053, 0.1944, 0.0068], ["Se", 0.504, 0.1944, 0.13], ["W", 0.0031, 0.8596, 0.0684], ["Se", 0.6713, 0.5279, 0.0072], ["Se", 0.6708, 0.5268, 0.1306], ["W", 0.004, 0.3603, 0.0694], ["Se", 0.6716, 0.0275, 0.0073], ["Se", 0.67, 0.0275, 0.1308], ["O", 0.1096, 0.3728, 0.9071], ["O", 0.7888, 0.0282, 0.7908], ["O", 0.5618, 0.2903, 0.6049], ["O", 0.5945, 0.5401, 0.4267], ["O", 0.7041, 0.5178, 0.5147], ["Ge", 0.0259, 0.2146, 0.5143], ["O", 0.9183, 0.4614, 0.5288], ["O", 0.8105, 0.3066, 0.4147], ["O", 0.8373, 0.5121, 0.7727], ["O", 0.7404, 0.418, 0.2697], ["Ge", 0.2484, 0.533, 0.3953], ["Ge", 0.6933, 0.0907, 0.7552], ["Ge", 0.2468, 0.8583, 0.3748], ["Ge", 0.4897, 0.137, 0.5713], ["Ge", 0.0824, 0.9147, 0.7526], ["O", 0.016, 0.0309, 0.7318], ["O", 0.5828, 0.7111, 0.6596], ["Ge", 0.9857, 0.2577, 0.6096], ["O", 0.139, 0.8102, 0.3238], ["O", 0.8647, 0.8927, 0.5081], ["O", 0.4554, 0.2943, 0.2611], ["O", 0.4185, 0.5382, 0.7359], ["Ge", 0.4034, 0.7706, 0.8392], ["O", 0.907, 0.5771, 0.6692], ["O", 0.3366, 0.8854, 0.8425], ["O", 0.7912, 0.7252, 0.5928], ["Zr", 0.3514, 0.9925, 0.6862], ["Ge", 0.5378, 0.5645, 0.6918], ["Ge", 0.2974, 0.7378, 0.4687], ["O", 0.3607, 0.6415, 0.4424], ["Ge", 0.5682, 0.0278, 0.4802], ["Ge", 0.7217, 0.8121, 0.6232], ["Zr", 0.4354, 0.7704, 0.3141], ["O", 0.6795, 0.9653, 0.477], ["O", 0.2986, 0.1436, 0.6538], ["O", 0.1147, 0.5877, 0.612], ["O", 0.2478, 0.9862, 0.4091], ["O", 0.9775, 0.3749, 0.2631], ["O", 0.2029, 0.3309, 0.273], ["Ge", 0.8426, 0.6138, 0.7211], ["Ge", 0.4043, 0.0188, 0.8012], ["O", 0.7374, 0.2529, 0.768], ["Ge", 0.5928, 0.3779, 0.3037], ["Ge", 0.9825, 0.5959, 0.8126], ["O", 0.4538, 0.4328, 0.6497], ["O", 0.0091, 0.9, 0.9154], ["O", 0.0438, 0.4928, 0.8317], ["O", 0.2516, 0.6094, 0.3404], ["O", 0.9036, 0.5756, 0.4371], ["Ge", 0.5748, 0.5414, 0.4904], ["Ge", 0.5051, 0.5459, 0.3752], ["O", 0.9297, 0.6678, 0.8581], ["O", 0.712, 0.1672, 0.324], ["Ge", 0.0087, 0.5043, 0.6615], ["O", 0.3087, 0.7419, 0.2561], ["O", 0.2771, 0.0066, 0.7601], ["O", 0.758, 0.0574, 0.7009], ["O", 0.9845, 0.7276, 0.5257], ["Ge", 0.3297, 0.2445, 0.5025], ["O", 0.9063, 0.135, 0.5626], ["O", 0.214, 0.6579, 0.5224], ["Ge", 0.1672, 0.7581, 0.2656], ["O", 0.6991, 0.8046, 0.7522], ["O", 0.0075, 0.6248, 0.2477], ["O", 0.666, 0.5297, 0.7141], ["O", 0.5762, 0.5132, 0.3229], ["Ge", 0.281, 0.2301, 0.2761], ["Ge", 0.7599, 0.0431, 0.3146], ["O", 0.0896, 0.3731, 0.5553], ["O", 0.2016, 0.893, 0.2245], ["Ge", 0.6643, 0.2097, 0.38], ["O", 0.3494, 0.2434, 0.4388], ["Ge", 0.2362, 0.1271, 0.3964], ["O", 0.5738, 0.9045, 0.841], ["O", 0.328, 0.4355, 0.3849], ["O", 0.5067, 0.0025, 0.7514], ["O", 0.2987, 0.7998, 0.6935], ["O", 0.7167, 0.3916, 0.8571], ["Ge", 0.8699, 0.5694, 0.4997], ["Ge", 0.8314, 0.9624, 0.7267], ["O", 0.4973, 0.1809, 0.8224], ["O", 0.5803, 0.689, 0.5102], ["O", 0.0533, 0.9575, 0.5879], ["O", 0.432, 0.0174, 0.6193], ["O", 0.6096, 0.1379, 0.5309], ["O", 0.9479, 0.2005, 0.459], ["O", 0.6232, 0.913, 0.2861], ["O", 0.6731, 0.8921, 0.58], ["O", 0.4789, 0.0542, 0.2321], ["O", 0.5768, 0.2881, 0.3583], ["O", 0.0708, 0.937, 0.817], ["O", 0.0909, 0.4679, 0.4275], ["O", 0.0683, 0.0793, 0.4086], ["Ge", 0.0357, 0.2764, 0.2915], ["Zr", 0.6161, 0.3369, 0.7771], ["Ge", 0.1845, 0.4922, 0.8596], ["O", 0.7877, 0.8223, 0.8558], ["O", 0.9099, 0.3357, 0.6406], ["O", 0.809, 0.0237, 0.3754], ["O", 0.1594, 0.1865, 0.5176], ["Ge", 0.698, 0.8595, 0.5179], ["Ge", 0.9436, 0.8312, 0.8573], ["O", 0.2761, 0.1701, 0.3352], ["Ge", 0.9132, 0.4782, 0.2829], ["Ge", 0.2169, 0.6819, 0.7386], ["O", 0.4066, 0.8956, 0.4931], ["O", 0.3223, 0.6784, 0.7838], ["Ge", 0.9294, 0.8281, 0.5532], ["Ge", 0.4641, 0.2877, 0.6551], ["O", 0.1832, 0.1092, 0.2328], ["O", 0.5181, 0.6744, 0.8302], ["Ge", 0.9648, 0.1472, 0.3992], ["O", 0.1055, 0.5206, 0.714], ["O", 0.5587, 0.0923, 0.4233], ["O", 0.4066, 0.8989, 0.3532], ["O", 0.2988, 0.6519, 0.8847], ["O", 0.1019, 0.7203, 0.7713], ["Ge", 0.9468, 0.4695, 0.4052], ["Ge", 0.6783, 0.8424, 0.8151], ["Ge", 0.0821, 0.5291, 0.5513], ["O", 0.91, 0.7726, 0.7453], ["O", 0.9462, 0.5194, 0.3448], ["O", 0.3585, 0.1296, 0.5347], ["O", 0.8583, 0.9194, 0.6625], ["Ge", 0.433, 0.5166, 0.7995], ["O", 0.1897, 0.738, 0.4226], ["O", 0.9088, 0.1092, 0.2781], ["O", 0.2683, 0.4267, 0.8243], ["O", 0.0825, 0.2191, 0.6463], ["O", 0.5275, 0.7003, 0.3578], ["O", 0.0366, 0.2853, 0.3572], ["O", 0.4277, 0.4143, 0.5186], ["O", 0.5248, 0.435, 0.8047], ["Zr", 0.088, 0.0455, 0.652], ["O", 0.1336, 0.9101, 0.689], ["O", 0.5106, 0.2388, 0.7109], ["H", 0.1844, 0.0233, 0.2345], ["H", 0.3011, 0.9452, 0.2234], ["H", 0.5331, 0.03, 0.2525], ["H", 0.4927, 0.1399, 0.2441], ["H", 0.1026, 0.923, 0.9162], ["H", 0.1182, 0.2952, 0.8989], ["H", 0.726, 0.4733, 0.8714], ["H", 0.6499, 0.3167, 0.8765]]}, "structure_after_r2scan": {"lattice_angstrom": [[11.424, 0.0, 0.0], [-5.712, 9.894, 0.0], [0.0, 0.0, 27.005]], "sites_fractional": [["W", 0.182, 0.7087, 0.0691], ["Se", 0.8497, 0.3755, 0.0075], ["Se", 0.8489, 0.376, 0.1315], ["W", 0.3501, 0.0422, 0.0687], ["Se", 0.0153, 0.7087, 0.0072], ["Se", 0.0151, 0.709, 0.1307], ["W", 0.1825, 0.2095, 0.0694], ["Se", 0.8465, 0.8753, 0.0083], ["Se", 0.8491, 0.8751, 0.1318], ["W", 0.3486, 0.5426, 0.0696], ["Se", 0.0145, 0.2078, 0.0083], ["Se", 0.0162, 0.2092, 0.1319], ["W", 0.5163, 0.8756, 0.0691], ["Se", 0.1819, 0.5421, 0.0078], ["Se", 0.182, 0.5428, 0.1317], ["W", 0.5154, 0.3759, 0.069], ["Se", 0.1829, 0.0428, 0.0078], ["Se", 0.1829, 0.042, 0.1301], ["W", 0.6816, 0.7087, 0.0698], ["Se", 0.3483, 0.3763, 0.0074], ["Se", 0.3491, 0.3755, 0.1314], ["W", 0.8484, 0.0419, 0.0702], ["Se", 0.5155, 0.7084, 0.0075], ["Se", 0.5152, 0.7092, 0.1316], ["W", 0.6826, 0.2093, 0.0694], ["Se", 0.3493, 0.8748, 0.0069], ["Se", 0.3497, 0.875, 0.1301], ["W", 0.8489, 0.542, 0.0692], ["Se", 0.5168, 0.2097, 0.0071], ["Se", 0.5154, 0.2097, 0.1307], ["W", 0.0146, 0.8751, 0.069], ["Se", 0.6825, 0.543, 0.0074], ["Se", 0.682, 0.5414, 0.1313], ["W", 0.0157, 0.3756, 0.0697], ["Se", 0.6832, 0.0426, 0.0076], ["Se", 0.6816, 0.0424, 0.1316], ["O", 0.0852, 0.3641, 0.9044], ["O", 0.7812, 0.0197, 0.7892], ["O", 0.5606, 0.2872, 0.6066], ["O", 0.5932, 0.5327, 0.4256], ["O", 0.7043, 0.5153, 0.5137], ["Ge", 0.0255, 0.2108, 0.514], ["O", 0.9175, 0.4601, 0.5288], ["O", 0.8108, 0.3013, 0.4149], ["O", 0.8294, 0.5081, 0.7729], ["O", 0.7367, 0.4113, 0.2694], ["Ge", 0.2483, 0.5317, 0.3965], ["Ge", 0.6873, 0.085, 0.7543], ["Ge", 0.2476, 0.8556, 0.3738], ["Ge", 0.4902, 0.1351, 0.5725], ["Ge", 0.0766, 0.907, 0.752], ["O", 0.0092, 0.0239, 0.7305], ["O", 0.5765, 0.7045, 0.6562], ["Ge", 0.9856, 0.2544, 0.6091], ["O", 0.1389, 0.8064, 0.3235], ["O", 0.8657, 0.8932, 0.5074], ["O", 0.4517, 0.2833, 0.2587], ["O", 0.4123, 0.5415, 0.734], ["Ge", 0.3953, 0.7644, 0.8395], ["O", 0.9, 0.5676, 0.6694], ["O", 0.329, 0.8789, 0.8418], ["O", 0.7889, 0.7221, 0.5913], ["Zr", 0.3485, 0.9872, 0.6862], ["Ge", 0.5316, 0.5614, 0.6909], ["Ge", 0.2957, 0.7387, 0.469], ["O", 0.3588, 0.6417, 0.4437], ["Ge", 0.568, 0.0278, 0.4801], ["Ge", 0.7178, 0.8079, 0.6215], ["Zr", 0.4338, 0.7642, 0.3135], ["O", 0.6802, 0.9664, 0.4762], ["O", 0.2953, 0.1374, 0.6542], ["O", 0.1097, 0.5817, 0.6122], ["O", 0.2531, 0.9891, 0.4057], ["O", 0.9757, 0.3703, 0.2626], ["O", 0.2032, 0.3272, 0.2727], ["Ge", 0.8354, 0.6078, 0.7205], ["Ge", 0.3978, 0.0128, 0.801], ["O", 0.7311, 0.2471, 0.7672], ["Ge", 0.5867, 0.3678, 0.3022], ["Ge", 0.9771, 0.594, 0.8121], ["O", 0.4438, 0.4243, 0.651], ["O", 0.0009, 0.9023, 0.9151], ["O", 0.0387, 0.4907, 0.8295], ["O", 0.2487, 0.6057, 0.3416], ["O", 0.9031, 0.5711, 0.4361], ["Ge", 0.5745, 0.5379, 0.4891], ["Ge", 0.4998, 0.5355, 0.3746], ["O", 0.923, 0.6645, 0.8574], ["O", 0.7129, 0.1616, 0.3241], ["Ge", 0.0037, 0.4975, 0.6615], ["O", 0.3056, 0.7358, 0.2573], ["O", 0.2721, 0.0016, 0.7595], ["O", 0.7502, 0.0504, 0.6998], ["O", 0.9831, 0.7259, 0.5242], ["Ge", 0.3309, 0.2433, 0.5041], ["O", 0.9067, 0.1308, 0.5625], ["O", 0.2135, 0.6599, 0.5235], ["Ge", 0.1641, 0.753, 0.2647], ["O", 0.6918, 0.7969, 0.7504], ["O", 0.0035, 0.6202, 0.2481], ["O", 0.6607, 0.5275, 0.7116], ["O", 0.5648, 0.5002, 0.3215], ["Ge", 0.2799, 0.2246, 0.2765], ["Ge", 0.7615, 0.0376, 0.315], ["O", 0.0873, 0.37, 0.5549], ["O", 0.1996, 0.8882, 0.2242], ["Ge", 0.6655, 0.2062, 0.3794], ["O", 0.3543, 0.2396, 0.4412], ["Ge", 0.2442, 0.1323, 0.3959], ["O", 0.5662, 0.8962, 0.8394], ["O", 0.324, 0.4304, 0.3889], ["O", 0.5001, 0.9969, 0.7509], ["O", 0.2924, 0.7938, 0.6926], ["O", 0.7049, 0.3915, 0.8585], ["Ge", 0.8698, 0.5668, 0.4984], ["Ge", 0.8246, 0.956, 0.7258], ["O", 0.4914, 0.1741, 0.8229], ["O", 0.5824, 0.6875, 0.5077], ["O", 0.051, 0.9537, 0.5878], ["O", 0.4331, 0.0143, 0.6198], ["O", 0.6092, 0.1374, 0.5311], ["O", 0.9506, 0.1987, 0.4584], ["O", 0.624, 0.9058, 0.2879], ["O", 0.6707, 0.8886, 0.5779], ["O", 0.4748, 0.0452, 0.2328], ["O", 0.579, 0.2851, 0.3579], ["O", 0.0649, 0.9297, 0.8159], ["O", 0.0906, 0.4669, 0.4286], ["O", 0.0756, 0.0837, 0.4073], ["Ge", 0.0362, 0.2735, 0.2906], ["Zr", 0.609, 0.3301, 0.779], ["Ge", 0.1743, 0.4842, 0.8594], ["O", 0.7813, 0.8152, 0.8534], ["O", 0.9071, 0.3281, 0.6411], ["O", 0.8121, 0.0211, 0.3761], ["O", 0.1611, 0.187, 0.5193], ["Ge", 0.6979, 0.8581, 0.5159], ["Ge", 0.9392, 0.8295, 0.8579], ["O", 0.3036, 0.2028, 0.3389], ["Ge", 0.9095, 0.4719, 0.282], ["Ge", 0.2111, 0.677, 0.7383], ["O", 0.4077, 0.8951, 0.4941], ["O", 0.3171, 0.6755, 0.7832], ["Ge", 0.9281, 0.8257, 0.5523], ["Ge", 0.46, 0.2826, 0.6563], ["O", 0.1614, 0.0869, 0.2443], ["O", 0.5121, 0.6661, 0.8287], ["Ge", 0.9684, 0.1476, 0.398], ["O", 0.1007, 0.5152, 0.7139], ["O", 0.5581, 0.0922, 0.4235], ["O", 0.4081, 0.8919, 0.3548], ["O", 0.2912, 0.6443, 0.8839], ["O", 0.0946, 0.7167, 0.7696], ["Ge", 0.9463, 0.4642, 0.4043], ["Ge", 0.6694, 0.8325, 0.8138], ["Ge", 0.0814, 0.5272, 0.5509], ["O", 0.904, 0.7681, 0.7428], ["O", 0.9423, 0.513, 0.3442], ["O", 0.3569, 0.1281, 0.5376], ["O", 0.8526, 0.9151, 0.6613], ["Ge", 0.4216, 0.5107, 0.7972], ["O", 0.1874, 0.7405, 0.4238], ["O", 0.91, 0.105, 0.2788], ["O", 0.2591, 0.4216, 0.823], ["O", 0.0836, 0.2167, 0.6455], ["O", 0.5227, 0.6904, 0.358], ["O", 0.0362, 0.2862, 0.3567], ["O", 0.4297, 0.4137, 0.5196], ["O", 0.5085, 0.4236, 0.7992], ["Zr", 0.0843, 0.0408, 0.6522], ["O", 0.1294, 0.9048, 0.6884], ["O", 0.5069, 0.2343, 0.7119], ["H", 0.1765, 0.0091, 0.2392], ["H", 0.2991, 0.9387, 0.222], ["H", 0.5384, 0.0282, 0.2505], ["H", 0.5, 0.1384, 0.2386], ["H", 0.0943, 0.9268, 0.9196], ["H", 0.1279, 0.3123, 0.9134], ["H", 0.7385, 0.48, 0.873], ["H", 0.6512, 0.3247, 0.8831]]}, "definitions": "The barrier for holes is the channel's valence edge less the insulator's, and that for electrons is the insulator's conduction edge less the channel's. By our own rule, the glass's valence edge passes over one filled level for every 20 anions, which in oxides usually puts it 0.2 to 0.7 eV under the highest, and with nitrogen can put it further. Its conduction edge passes over up to as many empty levels that are spread over fewer than ten atoms.", "run_times": ["r²SCAN and HSE06 on the channel in our DFT code, 2 runs (3 to 12 atoms): 24 to 45 s each on 16 vCPUs (AMD EPYC, Intel Xeon).", "melt, quench and vibrations of the glass with PET-MAD, 6 runs (114 atoms): 2,086 to 2,244 s each on 4 vCPUs (AMD EPYC).", "r²SCAN relaxation of the glass in our DFT code, 6 runs (114 atoms): 181 to 609 s each on 16 vCPUs (AMD EPYC, Intel Xeon).", "levels of the glass in our DFT code, once with HSE06 and twice with dielectric-dependent PBE0, 6 runs (114 atoms): 412 to 1,887 s each on 16 vCPUs (AMD EPYC, Intel Xeon).", "melt and quench of the film with PET-MAD, 16 runs (144 atoms): 1,118 to 3,330 s each on 4 vCPUs (AMD EPYC, Intel Xeon).", "relaxation of the sheet on the film with PET-MAD and D3, 16 runs (180 atoms): 287 to 1,591 s each on 4 vCPUs (AMD EPYC, Intel Xeon).", "r²SCAN+rVV10 relaxation of the stack in our DFT code, 16 runs (180 atoms): 99 to 253 s each on 16 vCPUs (AMD EPYC, Intel Xeon)."]}